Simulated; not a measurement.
{"formula": "Mn(BH4)2", "space_group": "P-4n2", "property": "relaxed structure and formation energy", "method": {"name": "r²SCAN", "program": "dft", "known_error": "On compounds other than oxides and halides in our tests, it missed measured formation enthalpies by 0.06 eV per atom and volumes by 1.6% on average. Its competing phases and elements may have used any of our builds. Put on one zero, their energies agreed within 0.13 meV per atom in nine of ten, but about one magnetic run in fifty ended in another state."}, "notes": ["A learned potential took the relaxation's first steps, and DFT finished it. No distortion of lower symmetry was looked for, except any that an order of spins or orbitals brings, so the crystal may be unstable against one.", "The hull is built from a list of measured and predicted phases of these elements, in the same method. Most of those were relaxed by a learned potential and then loosely by DFT, which in a few left the potential's cell as it was.", "In our tests the cohesive energies of 22 transition metals missed by 0.4 eV per atom on average, and a compound carries its elements' errors in proportion.", "The formation energy leaves out zero-point energy, which matters with so much hydrogen.", "A label such as H1 counts that element's sites, in the structure's order.", "The measured crystal that matches it was made under high pressure, and may be only metastable at normal pressure.", "Through its 8 H, Mn shares edges with 4 B. Through its 4 H, B shares edges with 2 Mn.", "A real form can lie above another if it is made at high pressure or temperature. DFT can also misrank two forms, as r²SCAN puts rutile above anatase, and hcp Co above bcc.", "r²SCAN can choose the wrong magnetic order, or give one to a crystal that really has none."], "caution": "Some of these results are doubtful; see the notes after them.", "values": {"formation_energy_eV_per_atom": -0.114, "energy_above_hull_meV_per_atom": 6, "cohesive_energy_eV_per_atom": 3.23, "band_gap_eV": 3.59, "gap_is_direct": false, "least_direct_gap_eV": 3.8, "density_g_per_cm3": 1.54, "volume_Å3_per_atom": 8.28, "magnetic_order": "antiferromagnetic", "kind_of_order_is_decided_in_this_method": true, "net_moment_μB_per_formula_unit": 0.0, "dimensions_of_bonding": 3, "is_polar": false, "nearest_neighbours_Å": {"B–H": 1.22, "Mn–H": 2.05}, "neighbours": {"Mn": "8 H (4 at 2.05 and 4 at 2.08 Å)", "B": "4 H (2 at 1.22 and 2 at 1.23 Å)", "H1": "1 B at 1.22 Å and 1 Mn at 2.08 Å", "H2": "1 B at 1.23 Å and 1 Mn at 2.05 Å"}, "lowest_mixture_of_other_formulas": [{"formula": "H2", "share_of_atoms": 0.628}, {"formula": "MnB12H12", "space_group": "C2/c", "share_of_atoms": 0.207, "formation_energy_eV_per_atom": -0.204, "structure_is_by_analogy": true}, {"formula": "MnB", "space_group": "Pnma", "share_of_atoms": 0.165, "formation_energy_eV_per_atom": -0.468, "structure_is_from": "the Materials Project"}], "energy_above_that_mixture_meV_per_atom": 5}, "measured": ["Measured at 295 K: a = 5.553 Å and c = 6.073 Å (Tumanov et al., Chemistry of Materials, 2015; COD 4002641). That crystal was made under high pressure. The relaxed volume is 2.8% smaller. In the measured cell, the relaxed fractional coordinates put every atom within 0.03 Å of its measured place.", "Measured: volume 8.51 Å³/atom (295 K, diffraction)."], "structure": {"cell": {"a": 5.552, "c": 5.908}, "sites": [["Mn", "2a", 0, 0, 0], ["B", "4f", 0.2503, 0.2497, 0.25], ["H", "8i", 0.0356, 0.2188, 0.2848], ["H", "8i", 0.1411, 0.6714, 0.9149]], "relaxed_in": "r²SCAN", "before_relaxation": {"source": "a measured one from the Crystallography Open Database", "space_group": "P-4n2", "cell": {"a": 5.553, "c": 6.073}, "sites": [["Mn", "2a", 0, 0, 0], ["B", "4f", 0.248, 0.252, 0.25], ["H", "8i", 0.038, 0.222, 0.288], ["H", "8i", 0.14, 0.675, 0.9141]]}}, "notes_on_the_results": {"notes": ["The formation energy is relative to antiferromagnetic δ-Mn (lower in r²SCAN than its usual form), α-rhombohedral B and H₂ molecules.", "The crystal lies 6 meV per atom above another structure of this formula, one from the Materials Project in space group I4_1/acd. That structure has a formation energy of −0.121 eV per atom and 8.0 Å³ per atom, and is listed with 44 atoms in its primitive cell. On its own mesh of k-points, that structure's gap is 3.5 eV in r²SCAN (a full calculation may find another magnetic order, and a gap that differs by about 1 eV).", "The relaxed crystal is itself among the listed phases, one from the Materials Project, and the Materials Project or the COD lists a sample in its space group.", "The band gap is indirect, from A to Γ. The least direct gap lies at Γ.", "Without a U, the gap in r²SCAN of a compound with moments on an open d shell can be several times too narrow."]}, "run_times": {"relaxation_and_ground_state": ["r²SCAN single point, 8 runs (spin-polarised): from 9 s (44 atoms, 3×3×3 k-mesh, light settings) to 22 s (44 atoms, 24 k-points, light settings) on 4 vCPUs (AMD EPYC), summing to 1.7 min.", "r²SCAN single point, 5 runs (spin-polarised): from 8 s (44 atoms, 32 k-points, light settings) to 10 s (22 atoms, 200 k-points) on 16 vCPUs (AMD EPYC), summing to 45 s.", "r²SCAN relaxation (22 atoms, 48 k-points, spin-polarised, 7 steps): 9 s on 16 vCPUs (AMD EPYC).", "r²SCAN single point with band energies, 2 runs (22 atoms, 200 k-points, spin-polarised): 10 s (bands at 52 k-points) and 10 s (bands at 6 k-points) on 16 vCPUs (AMD EPYC).", "Together these used 26 vCPU-minutes."]}}